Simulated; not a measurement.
{"formula": "PtCu3", "space_group": "Pm-3m", "property": "phonon spectrum", "method": {"name": "harmonic phonons by finite displacements in r²SCAN", "program": "The DFT code for the forces and phonopy 4.13 for the interpolation, with our own scripts for the force constants and sums", "known_error": "In our tests on crystals that r²SCAN makes metals without moments, the entropy at 298 K was typically 2% from the measured one and at worst 13% too low (13 crystals), the highest optical frequency at Γ, without any longitudinal shift, typically 4% and at worst 14% (14), and the zone's boundary wasn't tested."}, "notes": ["The force constants are from frozen waves at 5 distinct wavevectors, on a superlattice that is at least 10 Å across.", "The electrons are smeared by 0.15 eV, which weakens any anomaly that comes from the Fermi surface.", "The sums over the modes are given whether or not the crystal survives to each temperature, and leave out anharmonicity, thermal expansion and the electrons' part.", "The k-points can move a metal's low modes far: in our tests a denser mesh raised one by half in one metal, and made a large imaginary one real in another.", "An instability that the Fermi surface causes between the calculated wavevectors could be missed, as could a weak one to a uniform strain.", "The Debye temperature is that of a Debye spectrum with the same mean frequency, and can lie far from the usual one, which rests on the sound waves.", "The dispersion's lines are in the reciprocal axes of the conventional cell, and run from Γ up to the wave that doubles the primitive cell. A point with * is interpolated, which is least sure for the lowest branches, and can make a real mode imaginary.", "The values leave out spin–orbit coupling."], "values": {"has_imaginary_modes": false, "highest_frequency_cm-1": 249, "optical_frequencies_at_gamma_cm-1": [139, 139, 139, 181, 181, 181, 233, 233, 233], "frequencies_at_zone_boundary_cm-1": {"R": [70, 70, 70, 98, 98, 146, 146, 146, 208, 249, 249, 249], "M": [86, 86, 99, 121, 143, 159, 177, 189, 189, 215, 215, 227], "X": [87, 87, 122, 122, 128, 150, 188, 201, 201, 206, 206, 206]}, "dispersion_cm-1": {"(ζ, 0, 0)": {"ζ = 0": [0, 0, 0, 139, 139, 139, 181, 181, 181, 233, 233, 233], "ζ = 1/8*": [28, 28, 48, 138, 138, 138, 183, 183, 183, 231, 231, 231], "ζ = 1/4*": [55, 55, 92, 134, 134, 138, 185, 186, 186, 224, 224, 224], "ζ = 3/8*": [76, 76, 121, 127, 127, 142, 188, 193, 193, 213, 215, 215], "ζ = 1/2": [87, 87, 122, 122, 128, 150, 188, 201, 201, 206, 206, 206]}, "(ζ, ζ, 0)": {"ζ = 0": [0, 0, 0, 139, 139, 139, 181, 181, 181, 233, 233, 233], "ζ = 1/8*": [27, 40, 72, 135, 138, 140, 180, 183, 187, 229, 229, 229], "ζ = 1/4*": [53, 79, 115, 124, 136, 148, 175, 187, 199, 216, 221, 222], "ζ = 3/8*": [74, 101, 109, 109, 139, 165, 171, 189, 200, 209, 216, 224], "ζ = 1/2": [86, 86, 99, 121, 143, 159, 177, 189, 189, 215, 215, 227]}, "(ζ, ζ, ζ)": {"ζ = 0": [0, 0, 0, 139, 139, 139, 181, 181, 181, 233, 233, 233], "ζ = 1/8*": [38, 38, 90, 134, 134, 143, 178, 187, 187, 227, 228, 228], "ζ = 1/4": [65, 65, 121, 121, 127, 167, 170, 184, 184, 221, 227, 227], "ζ = 3/8*": [74, 74, 97, 105, 105, 153, 159, 159, 199, 238, 242, 242], "ζ = 1/2": [70, 70, 70, 98, 98, 146, 146, 146, 208, 249, 249, 249]}}, "density_of_states": {"bin_width_cm-1": 20, "percent_of_modes": [0, 1, 2, 7, 8, 12, 11, 5, 12, 15, 10, 15, 1]}, "mean_frequency_cm-1": 157, "mean_frequency_by_element_cm-1": {"Pt": 116, "Cu": 170}, "debye_temperature_of_the_mean_frequency_K": 300, "widest_gap_cm-1": 0, "zero_point_energy_meV_per_atom": 29.1, "vibrational_free_energy_meV_per_atom": {"50 K": 29, "100 K": 25, "200 K": 5, "298 K": -25, "600 K": -162, "1000 K": -404}, "vibrational_entropy_J_per_K_mol_atoms": {"50 K": 3.2, "100 K": 11.5, "200 K": 25.2, "298 K": 34.4, "600 K": 51.4, "1000 K": 64.0}, "isochoric_heat_capacity_J_per_K_mol_atoms": {"50 K": 7.3, "100 K": 16.5, "200 K": 22.3, "298 K": 23.7, "600 K": 24.6, "1000 K": 24.8}, "isochoric_specific_heat_at_298_K_J_per_g_K": 0.245, "mean_on_site_force_constant_N_per_m": {"Pt": 187, "Cu": 117}, "rms_displacement_along_one_axis_at_298_K_Å": {"Pt": 0.07, "Cu": 0.081}, "rms_displacement_along_one_axis_at_0_K_Å": {"Pt": 0.03, "Cu": 0.042}}, "structure": {"cell": {"a": 3.684}, "sites": [["Pt", "1a", 0, 0, 0], ["Cu", "3c", 0, 0.5, 0.5]], "relaxed_in": "r²SCAN", "starting_structure": "a calculated one from the Materials Project"}, "ground_state": {"method": "r²SCAN", "program": "dft", "energy_above_hull_meV_per_atom": 0, "magnetic_order": "none"}, "notes_on_the_results": {"notes": ["The zone's boundary is listed only where a wave doubles the cell. The softest mode there has 79% of its kinetic energy on Pt and 21% on Cu. Pt moves furthest.", "The spectrum has no gap wider than 6 cm⁻¹."]}, "run_times": {"this_property": ["r²SCAN single point (4 atoms, 3,456 k-points): 12 s on 4 vCPUs (Intel Xeon).", "r²SCAN single point, 8 runs: from 48 s (4 atoms, 3,456 k-points) to 3.4 min (16 atoms, 864 k-points) on 16 vCPUs, summing to 15 min.", "phonopy, phonon spectrum and thermal properties from given force constants (4 atoms): 2 s on 4 vCPUs (AMD EPYC).", "phonopy, phonon density of states from given force constants (4 atoms): 2 s on 4 vCPUs (AMD EPYC).", "phonopy, phonon dispersion from given force constants (4 atoms): 2 s on 4 vCPUs (AMD EPYC).", "Together these used 3.9 vCPU-hours."]}}